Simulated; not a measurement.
{"step": "Rh(hfac)(CO)2* → Rh(CF3C(O)CC(CF3)O)(CO)2* + H*", "covered_by": "B*, 37 in the cell, or 23.5 a nm²", "abbreviations": {"hfac": "hexafluoroacetylacetonate, C5HO2F6"}, "face": "Rh(111)", "about": "Part of a network of reactions for the thermal atomic layer deposition of Rh on itself. The slab was cut from the crystal at rev-vdW-DF2's lattice (a = 3.811 Å), and is 6.6 Å thick, with its lowest 50% of atoms held. In rev-vdW-DF2's tests of this slab with Cl, CO and an adatom, a finer k-mesh than the energies' moved an energy of adsorption by up to 0.01 eV (0.6%), a wider cell (where the site was the same) by 0.04 eV (2.1%), and more held layers by 0.06 eV (3.0%), where the percentages are of those energies' mean size. The clean slab has no moment in rev-vdW-DF2, but r²SCAN+rVV10 has a magnetic state that is 3 meV an atom lower, which isn't used.", "method": "Plane-wave PAW DFT in our DFT code. rev-vdW-DF2 made the structures and vibrations, from starts that learned potentials proposed, and r²SCAN+rVV10, optB88-vdW and RPBE are single points on those structures. optB88-vdW is close kin to rev-vdW-DF2, so their agreement shows little. RPBE has no dispersion, so it binds large fragments too weakly, to the slab and to each other. A star marks what is adsorbed. Energies are electronic, with no zero-point energy unless they say so. PET-MAD ran with D3 dispersion. The slab is Rh100, with its lowest 50 atoms held, in a cell of 1.57 nm² by 27.5 Å, with a dipole correction. Its k-mesh is 2×2 shifted for structures and 3×3 for energies, which are extrapolated from a Gaussian smearing of 0.2 eV. Each energy had a search for lower electronic states. rev-vdW-DF2's also tested for a magnet, and the other methods have spin only where it found one. In a bond or a structure the slab's atoms are marked (s) and the layer's (l), and z is from the slab's highest atom under the layer alone. Atoms count as bonded within 1.22 times the sum of their covalent radii plus 0.1 Å, and hollows of different stacking aren't told apart. Wavenumbers are with the slab held still, so by the reduced mass the stretch of a bond to one of its atoms is too low, by up to about half where that atom is much the lighter. The layer is held still too, so the stretch of a heavy atom's bond to one of its light atoms can be several times too low. The layer serves as the surface. Its atoms stay near their places in the lowest arrangement found in which all touch the slab, and none of the slab's moves by over about 1.8 Å. Each energy is taken against that layer alone. Whatever the equation names is added to the whole layer. Whether such a layer would form, or last at a process's temperature, isn't tested here. Each reactant and product is at its lowest found, in a cell of its own with the whole layer.", "the_layer_alone_in_rev-vdW-DF2": {"copies_by_their_bonds": {"B to 3 Rh": 19, "B to 2 Rh": 11, "B to 1 Rh": 7}, "contacts_of_bonding_length_between_copies": {"B–B": 61}}, "search": "The learned potential PET-MAD began 18 scans and 40 guesses with the bonds half made, and refined the lowest. DFT tried 1 of its lowest paths, and a lower one may exist. Moves between sites are taken to be faster than the step.", "known_errors": ["Against 15 barriers of small molecules on Ru, Rh, Ir and NiAl, derived from measurements (three are those of functionals that match molecular beams, one of them RPBE), the mean absolute error was 0.41 eV (46% of the mean size) in rev-vdW-DF2, 0.50 (55%) in r²SCAN+rVV10, 0.35 (39%) in optB88-vdW and 0.16 (18%) in RPBE. On average rev-vdW-DF2 put the 7 from the gas 0.56 eV (77%) too low, the 5 splittings on the surface 0.29 eV (31%) too low and the 3 recombinations 0.28 eV (22%) too high. In rev-vdW-DF2, 29 differences between them of over 0.2 eV (0.87 on average) were 58% off, and 86% had the right sign. So rev-vdW-DF2 missed our pass mark (0.2 eV and 25%, with differences under 50% off and 85% right in sign). RPBE met it. Trends between faces are barely tested. No measured case had a halogen, a precursor or a large ligand, or was on Mo or a silicide.", "In all 26 whole reactions that were checked against tabulated enthalpies (of metal halides, carbonyls and RuO₄), all four methods put the way from the gaseous precursor to the film too far uphill, by a mean 1.6 to 1.9 eV a molecule (47% to 57% of the mean size). Their spread doesn't show this error, and how it's shared among the steps is unknown.", "That check is of clean faces. Among spectators only two values were checked, water's binding among O on Ru and CO's barrier to burning among O on Rh (with 0.44 of a layer, against the measured 0.5), and the mean absolute error was 0.18 eV (20% of the mean size) in rev-vdW-DF2, 0.33 (37%) in r²SCAN+rVV10, 0.18 (21%) in optB88-vdW and 0.27 (30%) in RPBE. These are too few for a pass.", "A lower arrangement may exist. A fragment that is no step's reactant has seldom had such a start.", "Of 161 random states and tops on covered faces, a search twice as long from another seed found one lower by over 0.1 eV for 29 (18%), by 1.12 eV at most, and only a higher one for 25. It found one for 1 of the 2 that had none.", "In 14 random cases with no spin in the narrower cells, VASP's r²SCAN+rVV10 gave the saddles' heights over their two ends within 0.008 eV of this program's on average (1.0% of their mean size), and 0.04 eV at worst."], "outcome": "On the lowest proposed path DFT couldn't converge this step's saddle, so the barrier is only an estimate, which may be too high or too low. The top is no stationary point: DFT relaxed it with its reacting coordinates held where PET-MAD's path was highest, and with springs on any other bond within the adsorbate that was about to part. ", "top_above_the_reactants_eV": {"clean": {"rev-vdW-DF2": 1.36, "r²SCAN+rVV10": 1.48, "optB88-vdW": 1.49, "RPBE": 1.28}}, "top_above_the_free_molecule_eV": {"clean": {"r²SCAN+rVV10": -2.78, "optB88-vdW": -1.92, "RPBE": 0.88}}, "in_rev-vdW-DF2": {"apart": {"Rh(hfac)(CO)2*": "Rh to 2 B; C to 1 B (×3); O to 1 B", "H*": "H to 1 B"}, "at_the_top": {"bonds_to_the_slab_Å": {"Rh1–B(l)": [2.13, 2.31], "C8–B(l)": [1.58], "H9–B(l)": [1.44], "C10–B(l)": [1.66], "O11–B(l)": [1.38]}, "own_bonds_Å": {"Rh1–C2": 1.96, "C2–O3": 1.14, "Rh1–C4": 1.83, "C4–O5": 1.15, "O6–C7": 1.24, "C7–C8": 1.47, "C8–C10": 1.5, "Rh1–O11": 2.16, "C10–O11": 1.58, "C10–C12": 1.54, "C12–F13": 1.35, "C12–F14": 1.35, "C12–F15": 1.36, "C7–C16": 1.56, "C16–F17": 1.35, "C16–F18": 1.35, "C16–F19": 1.35}, "bader_charge_e": -1.94, "bader_charges_e": {"Rh1": 0.59, "C2": 1.05, "O3": -1.08, "C4": 1.03, "O5": -1.07, "O6": -1.08, "C7": 0.92, "C8": -0.61, "C10": -0.18, "O11": -1.24, "C12": 1.75, "F13": -0.63, "F14": -0.63, "F15": -0.63, "C16": 1.75, "F17": -0.64}, "work_function_eV": {"the_layer_alone": 5.3, "with_it": 5.43}, "wavenumbers_cm-1": "1177i 34 41 47 49 62 69 72 76 85 95 110 126 137 152 176 203 216 243 256 279 313 328 333 352 364 428 444 478 491 494 505 508 524 543 582 627 655 684 716 760 810 847 886 952 1002 1041 1081 1092 1097 1125 1134 1207 1247 1545 2019 2056"}}, "notes_on_the_results": {"doubts": ["Rh(hfac)(CO)2* moves an atom of the slab or the layer by 1.21 Å, so it doesn't simply lie on the face as that was cut.", "The top moves an atom of the slab or the layer by 2.05 Å, so it doesn't simply lie on the face as that was cut."]}, "run_times": ["a search for a fragment's layers with the learned potential PET-MAD (137 atoms): 9,647 s on 16 vCPUs (Intel Xeon).", "anneals by molecular dynamics, and relaxations with a learned potential, and not DFT (137 atoms): 132 s on one shared H100.", "relaxations with a learned potential, and not DFT (137 atoms): 2 s on one shared H100.", "rev-vdW-DF2 relaxation of a slab in our DFT code, 5 runs (137 atoms): 223 to 568 s each on 16 vCPUs (AMD EPYC, Intel Xeon).", "rev-vdW-DF2 single point on a slab in our DFT code, with a search for lower electronic states, 2 runs (137 atoms): 65 to 3,332 s each on 16 vCPUs (AMD EPYC, Intel Xeon).", "a search for a fragment's poses with the learned potential PET-MAD (156 atoms): 2,707 s on 16 vCPUs (AMD EPYC).", "a search for a step's saddles with the learned potential PET-MAD (156 atoms): 2,631 s on 16 vCPUs (AMD EPYC).", "rev-vdW-DF2 search for a saddle and its ends in our DFT code, with the learned potential PET-MAD choosing the steps (156 atoms): 14,884 s on 16 vCPUs (Intel Xeon).", "a run of our DFT code that needed more memory, 2 runs (137 to 156 atoms): 401 to 1,018 s each on 16 vCPUs (AMD EPYC).", "rev-vdW-DF2 single point on a slab in our DFT code, with a search for lower electronic states, 2 runs (137 to 156 atoms): 461 to 534 s each on 32 vCPUs (AMD EPYC).", "r²SCAN+rVV10 single point on a slab in our DFT code, with a search for lower electronic states, 2 runs (137 to 156 atoms): 564 to 1,592 s each on 16 vCPUs (Intel Xeon).", "optB88-vdW single point on a slab in our DFT code, with a search for lower electronic states, 2 runs (137 to 156 atoms): 287 to 504 s each on 16 vCPUs (Intel Xeon).", "RPBE single point on a slab in our DFT code, with a search for lower electronic states, 2 runs (137 to 156 atoms): 116 to 134 s each on 16 vCPUs (AMD EPYC).", "rev-vdW-DF2 force constants of an adsorbate by finite differences in our DFT code, 4 runs (156 atoms): 1,236 to 5,363 s each on 16 vCPUs (AMD EPYC, Intel Xeon)."]}